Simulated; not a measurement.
{"formula": "NaBaP3O9", "space_group": "P2_12_12_1", "property": "point defect", "of": {"defect": "interstitial H"}, "method": {"name": "HSE06 supercell at one k-point, with the atoms held where r²SCAN left them after a search in PBEsol, and corrected for its size", "program": "VASP 6.6.1, with our DFT code for the band gap and the permittivities, and pydefect 0.10.1 for the correction", "known_error": "Hydrogen's levels were 0.09 eV from measured ones on average in eight semiconductors, though in wide gaps it came out deep where a shallow state is also seen."}, "notes": ["Charges from +1 to −1 were calculated, in a supercell of 112 atoms whose images lie 11.5 Å apart. There, at one mean-value k-point, away from Γ, VASP relaxed eleven defect structures with PBEsol, and then, with r²SCAN, the best at each charge that the defect held. A relaxation stops, often at its first step in the second functional, once it is predicted to gain under 4 meV more in the first or 8 meV in the second, and that gain is counted. One that runs out of steps may have up to 50 meV left. The size correction (after Kumagai and Oba) uses a static permittivity of 5.9 to 6.4 by axis.", "Only its likeliest places were calculated, so a lower one may have been missed. Only the nearest neighbours are listed, so longer bonds may be left out.", "The remaining notes are on the crystal's structure and ground state.", "The gap in r²SCAN is typically 20 to 30% too narrow, by our tests."], "caution": "Some of these results are doubtful; see the notes after them.", "values": {"host_band_gap_eV": 7.45, "stable_charges": [1, -1], "transition_levels": [{"charges": "+1/-1", "above_valence_band_eV": 4.11, "below_conduction_band_eV": 3.34}]}, "structure": {"cell": {"a": 5.773, "b": 11.09, "c": 12.32}, "sites": [["Na", "4a", 0.102, 0.0245, 0.3647], ["Ba", "4a", 0.0965, 0.3925, 0.4176], ["P", "4a", 0.09, 0.2996, 0.6854], ["P", "4a", 0.1022, 0.6512, 0.6438], ["P", "4a", 0.115, 0.9121, 0.6292], ["O", "4a", 0.0106, 0.0611, 0.9275], ["O", "4a", 0.0218, 0.999, 0.5481], ["O", "4a", 0.0846, 0.1805, 0.7593], ["O", "4a", 0.0816, 0.4028, 0.7766], ["O", "4a", 0.1062, 0.7785, 0.58], ["O", "4a", 0.1224, 0.8038, 0.8846], ["O", "4a", 0.1576, 0.062, 0.1807], ["O", "4a", 0.169, 0.3741, 0.1943], ["O", "4a", 0.1845, 0.6931, 0.1271]], "relaxed_in": "r²SCAN", "starting_structure": "a measured one from the Crystallography Open Database"}, "ground_state": {"method": "r²SCAN", "program": "our DFT code", "energy_above_hull_meV_per_atom": 0, "magnetic_order": "none"}, "notes_on_the_results": {"notes": ["VASP then ran HSE06 on three of the defect's structures and on the perfect cell, with the atoms held. Those are the states that were stable in r²SCAN or might become so, and the hybrid hasn't tested any other charge. The valence-band top is the perfect cell's highest level, moved by r²SCAN's step from its k-point to the true top, and the gap of 7.5 eV is HSE06's by our DFT code.", "As the Fermi level rises through the gap, the defect's charge goes from +1 to −1. (+1/−1) lies 4.11 eV above the valence-band top and 3.34 eV below the conduction-band bottom. It takes more than one electron at once (negative U), and there the charge 0 lies 2.47 eV higher.", "Counting from the valence-band top, the study from r²SCAN's energies, in the same gap, has (+1/−1) at 3.97 eV.", "At a charge of +1, it has 1 O at 1.06 Å, and 2 O atoms have moved 0.6 to 0.8 Å towards it. At a charge of −1, it has 1 P at 1.38 Å, and one P atom has moved 0.9 Å towards it.", "HSE06 often makes so wide a gap too narrow, by a few tenths of an eV or, in the widest, by over 2 eV, so levels may lie further from one edge or both than is given, and one just inside the true gap may be missed."]}, "run_times": {"this_property": ["Our DFT code, r²SCAN single point (56 atoms, 12 k-points): 51 s on 4 vCPUs (AMD EPYC).", "Our DFT code, HSE06 single point with band energies (56 atoms, 8 k-points, bands at 2 k-points): 4.3 min on 32 vCPUs (AMD EPYC).", "Our DFT code, r²SCAN single point with band energies (56 atoms, 45 k-points, bands at 4 k-points): 24 s on 16 vCPUs (AMD EPYC).", "Our DFT code, r²SCAN DFPT Γ-point phonons, permittivity and Born charges with their ground state (56 atoms, 12 k-points, further k-points of its own for the field's response): 4.7 min on 16 vCPUs (AMD EPYC).", "pydefect, finite-size charge corrections, 13 runs: 2 to 3 s each on 4 vCPUs (AMD EPYC), summing to 36 s.", "Its runs, timed or not, include those on the perfect crystal, and the semilocal search for the defect's structures."]}}